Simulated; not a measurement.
{"formula": "AgGa2AsSe2", "space_group": "I-4m2", "property": "point defect", "of": {"defect": "As vacancy"}, "method": {"name": "HSE06 supercell at one k-point, with the atoms held where r²SCAN+rVV10 left them after a search in PBEsol, and corrected for its size", "program": "VASP 6.6.1, with our DFT code for the band gap and the permittivities, and pydefect 0.10.1 for the correction", "known_error": "Seven anion vacancies' levels were 0.5 eV from measured ones on average."}, "notes": ["The remaining notes are on the crystal's structure and ground state.", "r²SCAN+rVV10 puts Cu's and Ag's filled d levels too high, so such a compound's gap is typically 0.6 to 1.1 eV too narrow, and can close."], "caution": "Some of these results are doubtful; see the notes after them.", "structure": {"cell": {"a": 3.963, "c": 18.236}, "sites": [["Ag", "2a", 0, 0, 0], ["Ga", "4e", 0, 0, 0.3273], ["As", "2c", 0, 0.5, 0.25], ["Se", "4f", 0, 0.5, 0.5946]], "relaxed_in": "r²SCAN+rVV10", "starting_structure": "a calculated one, made by putting other elements into a structure from the Materials Project or the Crystallography Open Database and relaxing it with the learned potential PET-OMat"}, "values": {"host_band_gap_eV": 0.92, "further_charges_may_be_stable": true}, "ground_state": {"method": "r²SCAN+rVV10", "program": "our DFT code", "energy_above_hull_meV_per_atom": 24, "magnetic_order": "none"}, "notes_on_the_results": {"notes": ["Charges from +3 to −3 were calculated, in a supercell of 54 atoms whose images lie 11.9 Å apart. There, at one mean-value k-point, away from Γ, VASP relaxed 18 defect structures with PBEsol, and then, with r²SCAN+rVV10, the best at each charge that the defect held. A relaxation stops, often at its first step in the second functional, once it is predicted to gain under 4 meV more in the first or 8 meV in the second, and that gain is counted. One that runs out of steps may have up to 50 meV left. The size correction (after Kumagai and Oba) uses a static permittivity of 9.8 to 11.4 by axis, from our DFT code's perturbation theory with r²SCAN. That functional gives this crystal a direct gap of only 0.40 eV, so the permittivity is a rough one, from a coarse k-mesh that avoids the points of high symmetry.", "VASP then ran HSE06 on four of the defect's structures and on the perfect cell, with the atoms held. Those are the states that were stable in r²SCAN or might become so, and the hybrid hasn't tested any other charge. The valence-band top is the perfect cell's highest level, moved by r²SCAN's step from its k-point to the true top, and the gap of 0.9 eV is HSE06's by our DFT code.", "As the Fermi level rises through the gap, the defect's charge goes from +1 to −1. (+1/−1) lies 0.69 eV above the valence-band top and 0.22 eV below the conduction-band bottom. It takes more than one electron at once (negative U), and there the charge 0 lies 0.21 eV higher by a hydrogen-like estimate.", "Counting from the valence-band top, the study from r²SCAN+rVV10's energies, in the same gap, has (+1/−1) at 0.55 eV.", "At a charge of +1, its 4 nearest Ga (at first 2.43 Å away) move by up to 0.7 Å outwards and 0.5 Å inwards. At a charge of −1, its 4 nearest Ga (at first 2.43 Å away) move about 0.4 Å inwards.", "The study in r²SCAN has these doubts, which the hybrid hasn't tested. With the Fermi level at the valence-band top, Se on As's site and a distant vacancy of Se together cost 1.0 eV less, so there this vacancy may turn into such a pair."]}, "run_times": {"this_property": ["Our DFT code, r²SCAN single point, 2 runs (6 atoms): 11 s (256 k-points) and 16 s (64 k-points) on 4 vCPUs.", "Our DFT code, r²SCAN single point with band energies, 4 runs (6 atoms): from 9 s (243 k-points, bands at 3 k-points) to 15 s (243 k-points, bands at 87 k-points) on 4 vCPUs, summing to 43 s.", "Our DFT code, HSE06 single point, 2 runs (6 atoms, 147 k-points): 32 to 40 s each on 16 vCPUs (AMD EPYC).", "Our DFT code, r²SCAN DFPT permittivity and Born charges with their ground state (6 atoms, 64 k-points): 4.3 min on 4 vCPUs (AMD EPYC).", "Our DFT code, r²SCAN DFPT Γ-point phonons with their ground state (6 atoms, 64 k-points): 12 min on 4 vCPUs (AMD EPYC).", "pydefect, finite-size charge corrections, 24 runs: 2 to 5 s each on 4 vCPUs (AMD EPYC), summing to 68 s.", "Its runs, timed or not, include those on the perfect crystal, and the semilocal search for the defect's structures."]}}